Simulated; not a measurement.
{"formula": "ZnZrN2", "space_group": "P3m1", "property": "point defect", "of": {"defect": "Nb on Zr's site"}, "method": {"name": "DD-RSH-CAM supercell at one k-point, with the atoms held where r²SCAN left them after a search in PBEsol, and corrected for its size", "program": "VASP 6.6.1, with our DFT code for the band gap and the permittivities, and pydefect 0.10.1 for the correction", "known_error": "Seventeen donors' levels were 0.19 eV from measured ones on average, but the six deeper than 0.1 eV were 0.4 off and the worst 1.7."}, "notes": ["Charges from +1 to −3 were calculated, in a supercell of 72 atoms whose images lie 9.8 Å apart. There, at one mean-value k-point, away from Γ, VASP relaxed 18 defect structures with PBEsol, and then, with r²SCAN, the best at each charge that the defect held. A relaxation stops, often at its first step in the second functional, once it is predicted to gain under 4 meV more in the first or 8 meV in the second, and that gain is counted. One that runs out of steps may have up to 50 meV left. The size correction (after Kumagai and Oba) uses a static permittivity of 14 to 48 by axis.", "VASP then ran DD-RSH-CAM on four of the defect's structures and on the perfect cell, with the atoms held. Those are the states that were stable in r²SCAN or might become so, with any other spin that lay lowest in PBEsol but that neither of the two could hold, and the hybrid hasn't tested any other charge. The valence-band top is the perfect cell's highest level, moved by r²SCAN's step from its k-point to the true top, and the gap of 3.4 eV is DD-RSH-CAM's by our DFT code. DD-RSH-CAM's share of exact exchange falls from 100% at short range to 13% at long range, which is the inverse of the crystal's electronic permittivity, and is half way between at 0.3 Å. Where a band edge is made of d levels whose shell isn't full, DD-RSH-CAM's gap can be far too wide: by 1 to 3 eV in the monoxides from MnO to NiO (Liu et al., 2020, J. Phys.: Condens. Matter 32, 015502). In our tests it is 0.7 eV too wide in TiO₂, whose shell is empty, and in LiCoO₂, whose cobalt has no moment, it is 6.5 eV where HSE06 gives 4.2.", "Where Nb has a partly filled d or f shell, its levels are less sure, since its structures and spins come from semilocal functionals, and a hybrid too can misplace such a shell.", "Each charge's spin was chosen at a k-point that splits degenerate levels, and in PBEsol unless another came close there, so a higher one may be the true one. Only the nearest neighbours are listed, so longer bonds may be left out.", "The remaining notes are on the crystal's structure and ground state.", "The gap in r²SCAN is typically 20 to 30% too narrow, by our tests."], "caution": "Some of these results are doubtful; see the notes after them.", "values": {"host_band_gap_eV": 3.39, "stable_charges": [1, 0, -1], "further_charges_may_be_stable": true, "transition_levels": [{"charges": "+1/0", "above_valence_band_eV": 2.4, "below_conduction_band_eV": 0.99}, {"charges": "0/-1", "above_valence_band_eV": 2.79, "below_conduction_band_eV": 0.6}]}, "structure": {"cell": {"a": 3.279, "c": 5.274}, "sites": [["Zn", "1a", 0, 0, 0], ["Zr", "1b", "1/3", "2/3", 0.4479], ["N", "1a", 0, 0, 0.6332], ["N", "1c", "2/3", "1/3", 0.1898]], "relaxed_in": "r²SCAN", "starting_structure": "a calculated one from the Materials Project"}, "ground_state": {"method": "r²SCAN", "program": "our DFT code", "energy_above_hull_meV_per_atom": 0, "magnetic_order": "none"}, "notes_on_the_results": {"notes": ["The study in r²SCAN has these doubts. At a charge of −3, but for the move of the conduction-band bottom to HSE06's, electrons are bound hardly more deeply than in the perfect crystal, if at all, and may lie on the host. So that charge isn't counted. Whether a charge more negative than −1 is stable isn't known, since that turns on an energy that this method can't give. The hybrid ran only on its structures, so a level beside a charge of −3 isn't settled here either.", "As the Fermi level rises through the gap, the defect's charge goes from +1 to 0, then −1. (+1/0) lies 2.40 eV above the valence-band top and 0.99 eV below the conduction-band bottom. (0/−1) lies 2.79 eV above the valence-band top and 0.60 eV below the conduction-band bottom.", "Counting from the valence-band top, the study from r²SCAN's energies, in HSE06's gap of 3.2 eV, has (+1/0) at 2.30 eV; (0/−1) at 2.62 eV; (−1/−3) unsettled at 3.10 eV. That puts (+1/0) 0.91 eV and (0/−1) 0.59 eV below HSE06's conduction-band bottom. Not all of that study's levels are settled.", "At a charge of +1, it has 6 N at 1.98 to 2.41 Å, where Zr had 6 N at 2.13 to 2.33 Å. At a charge of 0, with one unpaired electron and 78% of the atoms' spin on one Nb, it has 6 N at 1.99 to 2.41 Å, where Zr had 6 N at 2.13 to 2.33 Å. At a charge of −1, with two unpaired electrons and 77% of the atoms' spin on one Nb, it has 6 N at 2.13 to 2.37 Å, where Zr had 6 N at 2.13 to 2.33 Å."]}, "run_times": {"this_property": ["Our DFT code, r²SCAN DFPT permittivity and Born charges with their ground state (4 atoms, 240 k-points, further k-points of its own for the field's response): 8 s on 4 vCPUs (AMD EPYC 9R45).", "Our DFT code, RPA@r²SCAN dielectric matrix at one q-point with its ground state (4 atoms, 9 k-points, 441 empty bands, 150 eV screening cutoff): 3 s on 4 vCPUs (Intel Xeon).", "Our DFT code, DD-RSH-CAM single point (4 atoms, 240 k-points): 14 s on 16 vCPUs (Intel Xeon).", "Our DFT code, DD-RSH-CAM's screened stand-in single point with band energies (4 atoms, 240 k-points, bands at 2 k-points): 20 s on 16 vCPUs (AMD EPYC).", "Our DFT code, r²SCAN single point (4 atoms, 240 k-points): 5 s on 4 vCPUs (AMD EPYC).", "Our DFT code, HSE06 single point with band energies, 2 runs (4 atoms, 240 k-points): 15 s (bands at 1 k-point) and 16 s (bands at 2 k-points) on 16 vCPUs (AMD EPYC).", "Our DFT code, r²SCAN single point with band energies (4 atoms, 450 k-points, bands at 4 k-points): 5 s on 4 vCPUs (AMD EPYC).", "Our DFT code, r²SCAN DFPT Γ-point phonons, permittivity and Born charges with their ground state (4 atoms, 240 k-points, further k-points of its own for the field's response): 20 s on 4 vCPUs (AMD EPYC).", "pydefect, finite-size charge corrections, 23 runs: 2 to 4 s each on 4 vCPUs (AMD EPYC), summing to 66 s.", "Its runs, timed or not, include those on the perfect crystal, and the semilocal search for the defect's structures."]}}